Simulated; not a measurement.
{"formula": "ZnAl2GeN4", "space_group": "I-42m", "property": "point defect", "of": {"defect": "Li on Zn's site"}, "method": {"name": "DD-RSH-CAM supercell at one k-point, with the atoms held where r²SCAN left them after a search in PBEsol, and corrected for its size", "program": "VASP 6.6.1, with our DFT code for the band gap and the permittivities, and pydefect 0.10.1 for the correction", "known_error": "Four deep acceptors' levels were 0.4 to 1.2 eV deeper than measured."}, "notes": ["Charges from +1 to −1 were calculated, in a supercell of 80 atoms whose images lie 9.8 Å apart. There, at one mean-value k-point, away from Γ, VASP relaxed nine defect structures with PBEsol, and then, with r²SCAN, the best at each charge that the defect held. A relaxation stops, often at its first step in the second functional, once it is predicted to gain under 4 meV more in the first or 8 meV in the second, and that gain is counted. One that runs out of steps may have up to 50 meV left. The size correction (after Kumagai and Oba) uses a static permittivity of 8.8 to 9.0 by axis.", "Only the nearest neighbours are listed, so longer bonds may be left out.", "The remaining notes are on the crystal's structure and ground state.", "The gap in r²SCAN is typically 20 to 30% too narrow, by our tests."], "values": {"host_band_gap_eV": 4.88, "stable_charges": [0, -1], "further_charges_may_be_stable": true, "transition_levels": [{"charges": "0/-1", "above_valence_band_eV": 1.41, "below_conduction_band_eV": 3.47}]}, "structure": {"cell": {"a": 4.462, "c": 8.725}, "sites": [["Zn", "2a", 0, 0, 0], ["Al", "4d", 0, 0.5, 0.25], ["Ge", "2b", 0, 0, 0.5], ["N", "8i", 0.2334, 0.2334, 0.3693]], "relaxed_in": "r²SCAN", "starting_structure": "a calculated one from the Alexandria database"}, "ground_state": {"method": "r²SCAN", "program": "our DFT code", "energy_above_hull_meV_per_atom": 9, "magnetic_order": "none"}, "notes_on_the_results": {"notes": ["VASP then ran DD-RSH-CAM on two of the defect's structures and on the perfect cell, with the atoms held. Those are the states that were stable in r²SCAN or might become so, and the hybrid hasn't tested any other charge. The valence-band top is the perfect cell's highest level, moved by r²SCAN's step from its k-point to the true top, and the gap of 4.9 eV is DD-RSH-CAM's by our DFT code. DD-RSH-CAM's share of exact exchange falls from 100% at short range to 21% at long range, which is the inverse of the crystal's electronic permittivity, and is half way between at 0.3 Å.", "As the Fermi level rises through the gap, the defect's charge goes from 0 to −1. (0/−1) lies 1.41 eV above the valence-band top and 3.47 eV below the conduction-band bottom. No positive state was found to be stable in the gap (but no starting structure put a second hole into the first one's distortion).", "Counting from the valence-band top, the study from r²SCAN's energies, in HSE06's gap of 4.2 eV, has (0/−1) at 0.95 eV. That puts (0/−1) 3.28 eV below HSE06's conduction-band bottom. That study's energy at a charge of 0 isn't plain r²SCAN's, whose self-interaction tends to spread a carrier. The trapped hole's energy is taken from its orbital, as calculated in the same structure without that carrier.", "At a charge of −1, it has 4 N at 2.02 to 2.05 Å, where Zn had 4 N at 2.03 Å. At a charge of 0, with one unpaired electron and 69% of the atoms' spin on one N, it has 4 N at 1.98 to 2.35 Å, where Zn had 4 N at 2.03 Å.", "With self-interaction taken out, the study in r²SCAN traps a hole 0.95 eV from the valence-band top, at a charge of 0. Methods can differ by half an eV or more on such a carrier, even on one structure."]}, "run_times": {"this_property": ["Our DFT code, r²SCAN DFPT permittivity and Born charges with their ground state (8 atoms, 5×5×5 k-mesh, further k-points of its own for the field's response): 11 s on 4 vCPUs (Intel Xeon Platinum 8375C).", "Our DFT code, RPA@r²SCAN dielectric matrix at one q-point with its ground state (8 atoms, 9 k-points, 779 empty bands, 150 eV screening cutoff): 17 s on 4 vCPUs (Intel Xeon).", "Our DFT code, DD-RSH-CAM single point (8 atoms, 75 k-points): 7 s on 16 vCPUs (AMD EPYC).", "Our DFT code, r²SCAN single point (8 atoms, 5×5×5 k-mesh): 6 s on 4 vCPUs (Intel Xeon Platinum 8259CL).", "Our DFT code, HSE06 single point (8 atoms, 75 k-points): 10 s on 16 vCPUs (AMD EPYC).", "Our DFT code, r²SCAN single point with band energies (8 atoms, 245 k-points, bands at 4 k-points): 5 s on 4 vCPUs (Intel Xeon 6975P-C).", "Our DFT code, r²SCAN DFPT Γ-point phonons, permittivity and Born charges with their ground state (8 atoms, 5×5×5 k-mesh, further k-points of its own for the field's response): 36 s on 4 vCPUs (Intel Xeon Platinum 8375C).", "pydefect, finite-size charge corrections, 12 runs: 2 to 3 s each on 4 vCPUs, summing to 26 s.", "Its runs, timed or not, include those on the perfect crystal, and the semilocal search for the defect's structures."]}}